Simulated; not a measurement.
{"formula": "YbCuAl", "space_group": "P-62m", "property": "orbital make-up of the electronic states", "method": {"name": "r²SCAN, with Löwdin's projections of the states", "program": "our DFT code", "known_error": "In our tests on 61 crystals, our DFT code and VASP agreed within 0.05 eV on a centre and 1 point on a share nine times in ten, but another choice of orbitals often changes a share by 10 to 60% of itself, and typically moves a centre by 0.1 eV, or by 0.3 for an early metal's d and 0.7 for a metal's p."}, "notes": ["Our DFT code projects the states on free atoms' orbitals, made orthogonal by Löwdin's method, and our own script averages over energy, so counts and shares are approximate.", "A shell's centre is the mean energy of the middle 80% of its filled states, over all its element's atoms, and its marks are the means around their 10% and 90% points. Its count includes its share of the bonds, so a formally empty shell has one too.", "Energies are from the Fermi level, and states are counted down to −12 eV, or −17 for Yb 5d and Al 3p. A shell may have gaps between its marks, so its centre is a mean and needn't be a level. Weight in a distant band can pull a mark far out, and the centre too.", "Densities of states are of both spins, and are converged to about 5%, except beside narrow peaks and in dips. Those at the Fermi level are averaged over about 0.1 eV, so beside a steep edge they take in its tail.", "The rest of the states lies in shells that aren't named, such as most elements' outer s, or in no orbital, as between the atoms. Most metals' empty p shells aren't projected on, so their neighbours' counts and shares take in part of that weight.", "The d shell of Yb is wide enough to take in part of the neighbours' states, so its weight in the filled states and at the Fermi level can be too high.", "These states are calculated without spin–orbit coupling, which would split Yb 4f.", "The remaining notes are on the crystal's structure and ground state.", "r²SCAN binds trivalent Yb too weakly, by about 0.6 eV for each Yb atom beyond its usual error, and divalent YbCl₂ by 0.4, in our tests against measurement. It also puts Yb's filled 4f levels too high, which narrows the gap of a compound of divalent Yb or closes it."], "caution": "The crystal's structure or ground state is in some doubt; see the notes after the results.", "structure": {"cell": {"a": 6.935, "c": 4.038}, "sites": [["Yb", "3f", 0.4176, 0, 0], ["Cu", "1a", 0, 0, 0], ["Cu", "2d", "1/3", "2/3", 0.5], ["Al", "3g", 0.767, 0, 0.5]], "relaxed_in": "r²SCAN", "starting_structure": "a calculated one from the Materials Project"}, "values": {"filled_shells": {"Yb 5d": {"electrons_per_atom": 2.1, "centre_eV": -2.72, "lower_mark_eV": -6.1, "upper_mark_eV": -0.4}, "Yb 4f": {"electrons_per_atom": 13.7, "centre_eV": -0.35, "lower_mark_eV": -0.5, "upper_mark_eV": -0.3}, "Cu 3d": {"electrons_per_atom": 9.7, "centre_eV": -3.42, "lower_mark_eV": -3.9, "upper_mark_eV": -2.9}, "Al 3p": {"electrons_per_atom": 2.3, "centre_eV": -2.6, "lower_mark_eV": -5.9, "upper_mark_eV": -0.4}}, "states_at_the_fermi_level_per_eV_per_atom": 0.98, "mean_states_per_eV_per_atom_in_ranges_from_the_fermi_level": {"−1.5 to 0 eV": 3.5, "−0.3 to 0 eV": 3.37, "0 to 0.3 eV": 0.72, "0 to 1.5 eV": 0.48}, "shares_at_the_fermi_level_percent": {"Yb 4f": 43, "Yb 5d": 25, "Al 3p": 20, "Cu 3d": 4, "the rest": 9}, "states_at_the_fermi_level_per_eV_per_atom_of_its_element": {"Yb 5d": 0.73, "Yb 4f": 1.26, "Cu 3d": 0.1, "Al 3p": 0.6}}, "ground_state": {"method": "r²SCAN", "program": "our DFT code", "energy_above_hull_meV_per_atom": 1, "magnetic_order": "none"}, "notes_on_the_results": {"notes": ["Within 1.5 eV of the Fermi level the density of states, per eV and atom and averaged over about 0.1 eV, is highest (19.20) at −0.35 eV. It stays above half of that from −0.47 to −0.23 eV. Within 1.5 eV of the Fermi level it is lowest (0.30) at +1.40 eV.", "The remaining notes are on the crystal's structure and ground state.", "Spin–orbit coupling takes the ground state's density of states at the Fermi level from 0.98 to 1.75 per eV per atom. So large a change may come from a sharp peak, and is then unreliable."]}, "run_times": {"this_property": ["Our DFT code, r²SCAN single point with density of states (9 atoms, 324 k-points, 1,936-point k-mesh for the density of states): 25 s on 16 vCPUs (AMD EPYC)."]}}